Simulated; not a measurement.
{"fragment": "Sc(CH3C(O)CHC(CH2)O)", "formula": "ScC5H6O2", "face": "ScSi(010)", "about": "Part of a network of reactions for the thermal atomic layer deposition of ScSi on itself. The slab was cut from the crystal at rev-vdW-DF2's lattice (a = 3.975, b = 9.870, c = 3.658 Å), and is 7.6 Å thick, with its lowest 50% of atoms held and Sc and Si outermost. In rev-vdW-DF2 it had the lowest surface energy of 26 endings of 9 low-index faces that aren't polar, each in its smallest cell, at chemical potentials midway between those of the film's equilibria with its two neighbouring solids. In rev-vdW-DF2's tests of this slab with Cl, CO and an adatom, a finer k-mesh than the energies' moved an energy of adsorption by up to 0.01 eV (0.6%), a wider cell (where the site was the same) by 0.007 eV (0.3%), and more held layers by 0.02 eV (1.1%), where the percentages are of those energies' mean size. Its low work function can bring the program's warning of density in the vacuum, but 7.5 Å more vacuum moved the energies of HN(CH₃)₂, CH₃ and Br by at most 0.001 eV (0.1% of their binding).", "method": "Plane-wave PAW DFT. rev-vdW-DF2 made the structures and vibrations, from starts that learned potentials proposed, and r²SCAN+rVV10, optB88-vdW and RPBE are single points on those structures. optB88-vdW is close kin to rev-vdW-DF2, so their agreement shows little, and RPBE has no dispersion, so it binds large fragments too weakly. A star marks what is adsorbed. Each fragment is alone in its cell on a clean face, where a film that grows is crowded and rough. Energies are electronic, with no zero-point energy unless they say so. The slab is Sc32Si32, with its lowest 32 atoms held, in a cell of 1.16 nm² by 27.5 Å, with a dipole correction. Its k-mesh is 2×2 shifted for structures and 3×3 for energies, which are extrapolated from a Gaussian smearing of 0.2 eV. Each energy had a search for lower electronic states. rev-vdW-DF2's also tested for a magnet, and the other methods have spin only where it found one. Free molecules and solids were relaxed in rev-vdW-DF2 too, in cells and meshes of their own, and each method has one cutoff for them and the slab. Atoms count as bonded within 1.22 times the sum of their covalent radii plus 0.1 Å, and hollows of different stacking aren't told apart. Wavenumbers are with the slab held still, so by the reduced mass the stretch of a bond to one of its atoms is too low, by up to about half where that atom is much the lighter.", "search": "The learned potential PET-MAD relaxed 112 starts, which were made by docking it at random sites. It then tried 96 changes to the lowest. Another learned potential relaxed 144 more starts. DFT relaxed 5 of the proposed structures.", "known_errors": ["Against 9 binding energies of H, O and small molecules on Ru, Rh and Ir, derived from measurements, the mean absolute error was 0.33 eV (29% of the mean size) in rev-vdW-DF2, 0.49 (43%) in r²SCAN+rVV10, 0.33 (29%) in optB88-vdW and 0.29 (25%) in RPBE. In rev-vdW-DF2, all of them were too strong. RPBE's error is mostly that of NH₃ and two alkanes, which it binds too weakly or not at all. In rev-vdW-DF2, 7 differences between them of over 0.2 eV (0.61 on average) were 25% off, and 100% had the right sign. So rev-vdW-DF2 missed our pass mark (0.2 eV and 25%, with differences under 50% off and 85% right in sign). Trends between faces are barely tested. No measured case had a halogen, a precursor or a large ligand, or was on Mo or a compound.", "In all 26 whole reactions that were checked against tabulated enthalpies (of metal halides, carbonyls and RuO₄), all four methods put the way from the gaseous precursor to the film too far uphill, by a mean 1.6 to 1.9 eV a molecule (47% to 57% of the mean size). Their spread doesn't show this error, and how it's shared among the steps is unknown.", "A random 75 early fragments were searched again, about three times as hard and from another seed. In rev-vdW-DF2 that found a state over 0.1 eV lower (3% of a mean formation energy) in 6 of them, by at most 0.8 eV. The larger ones among them had had about 50 to 65 starts on PET-MAD, where later ones have 112."], "first_starts_that_became_something_else_on_PET-MAD": {"ScO(CH3CCHC(CH2)O)*": 6, "ScO(CH3C(O)CHCCH2)*": 2, "ScH(CH3C(O)CC(CH2)O)*": 2}, "formation_energy_eV": {"reaction": "Sc(solid) + 5 CH4(g) + 2 H2O(g) → Sc(CH3C(O)CHC(CH2)O)* + 9 H2(g)", "rev-vdW-DF2": 1.89, "r²SCAN+rVV10": 2.48, "optB88-vdW": 1.52, "RPBE": 4.29, "range": "2.77 eV, 109% of their mean size (0.96 eV without RPBE)", "signs": "agree"}, "in_rev-vdW-DF2": {"bonded": "Sc to 2 Sc and 1 Si; C to 1 Sc (×2); O to 1 Sc (×2); C to 2 Sc", "bonds_to_the_slab_Å": {"Sc1–Si(s)": [2.67], "Sc1–Sc(s)": [3.04, 3.08], "C2–Sc(s)": [2.35], "O6–Sc(s)": [2.24], "C7–Sc(s)": [2.76], "C9–Sc(s)": [2.54, 2.57], "O14–Sc(s)": [2.12]}, "own_bonds_Å": {"C2–C5": 1.43, "Sc1–O6": 2.01, "C5–O6": 1.39, "C5–C7": 1.41, "C7–C9": 1.46, "C9–C10": 1.52, "Sc1–O14": 1.97, "C9–O14": 1.43}, "bader_charge_e": -1.03, "bader_charges_e": {"Sc1": 1.33, "C2": -0.32, "C5": 0.44, "O6": -1.23, "C7": -0.18, "C9": 0.16, "C10": 0.02, "O14": -1.2}, "work_function_eV": {"clean": 2.93, "with_it": 3.19}, "d_band_centre_of_the_bonded_atoms_when_clean_eV": 1.38, "moment_of_the_cell_μB": 0.69, "largest_move_of_a_slab_atom_Å": 0.39, "wavenumbers_cm-1": "81 95 103 142 194 220 238 255 259 280 294 310 354 373 435 492 511 543 581 637 655 755 802 855 928 998 1012 1061 1181 1221 1255 1355 1389 1395 1433 1456 2856 2902 2969 3006 3028 3077", "poses_and_their_eV_above_it_on_the_structures_mesh": [["Sc to 2 Sc and 1 Si; C to 1 Sc (×2); O to 1 Sc (×2); C to 2 Sc", 0.0], ["Sc to 3 Sc and 1 Si; C to 1 Sc; O to 1 Sc (×2)", 0.06], ["Sc to 3 Sc and 1 Si; O to 1 Sc (×2)", 0.23], ["Sc to 2 Sc and 1 Si; C to 1 Sc; O to 1 Sc (×2)", 0.28]], "structure_Å": "Sc1 0.00 0.00 2.16; C2 -1.10 -4.20 2.43; H3 -0.11 -4.51 2.76; H4 -1.92 -4.76 2.89; C5 -1.33 -2.79 2.33; O6 -0.21 -2.00 2.10; C7 -2.61 -2.20 2.40; H8 -3.38 -2.84 2.85; C9 -3.00 -0.82 2.14; C10 -4.21 -0.36 2.95; H11 -5.10 -0.97 2.73; H12 -4.03 -0.44 4.03; H13 -4.47 0.68 2.70; O14 -1.96 0.16 2.18; Si(s) 0.52 0.61 -0.39; Sc(s) -2.24 0.57 0.12; Sc(s) 0.79 -2.10 0.10; Sc(s) -1.63 -4.65 0.18; Sc(s) -4.32 -1.90 0.27"}, "run_times": ["a search for a fragment's poses with the learned potential PET-MAD (78 atoms): 1,064 s on 16 vCPUs (Intel Xeon).", "relaxations with a learned potential, and not DFT (78 atoms): 33 s on one shared H100.", "rev-vdW-DF2 relaxation of a slab, 6 runs (64 to 78 atoms): 66 to 709 s each on 16 vCPUs (AMD EPYC, Intel Xeon).", "rev-vdW-DF2 single point on a slab, with a search for lower electronic states, 4 runs (64 to 78 atoms): 44 to 1,017 s each on 16 vCPUs (AMD EPYC, Intel Xeon).", "r²SCAN+rVV10 single point on a slab, with a search for lower electronic states, 2 runs (64 to 78 atoms): 309 to 466 s each on 16 vCPUs (AMD EPYC, Intel Xeon).", "optB88-vdW single point on a slab, with a search for lower electronic states, 2 runs (64 to 78 atoms): 57 to 1,308 s each on 16 vCPUs (Intel Xeon).", "RPBE single point on a slab, with a search for lower electronic states, 2 runs (64 to 78 atoms): 38 to 373 s each on 16 vCPUs (AMD EPYC).", "rev-vdW-DF2 force constants of an adsorbate by finite differences in the DFT code, 3 runs (78 atoms): 1,419 to 2,818 s each on 16 vCPUs (AMD EPYC, Intel Xeon)."]}